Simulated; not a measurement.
{"formula": "Ba2CaBi2CuF14", "space_group": "C2/c", "property": "electric field gradients and quadrupole couplings", "method": {"name": "r²SCAN+U (U = 3 eV on Cu)", "program": "dft", "known_error": "In our tests on 74 crystals, none a known magnet or with a U, 83 quadrupole couplings lay typically 10% from the measured ones, but small ones can be far off, and in four salts with nearly degenerate d orbitals Fe's Mössbauer splittings were mostly 1.6 to 3 times too large."}, "notes": ["The gradients are for atoms at rest. Vzz is the tensor's principal value of largest size. A coupling is the size of eQVzz/h, for the isotope's tabulated quadrupole moment Q (Stone, IAEA, INDC(NDS)-0833, 2021, and for Bi arXiv:2503.19488). A site's number counts its element's sites in the structure's order. The gradients are calculated with harder PAW data than usual, which can change the gradients at elements other than Bi by about a tenth.", "Spin–orbit coupling is left out, which can move the gradients at and beside Bi. In our tests it moved some heavy elements' by next to nothing, and Bi's in Bi₂Se₃ by over half.", "The gradients are those of the magnetic state, whose order, uneven filling of the orbitals or slight distortion can give a site a gradient or an asymmetry that the structure's symmetry forbids. Where it makes a site's atoms differ, the largest is given. An NQR line leaves out the hyperfine field of that order, which would split it.", "The remaining notes are on the crystal's structure and ground state.", "In our tests on five chlorides and bromides, the gap in r²SCAN with a U was up to 1.5 eV too narrow. We have tested no fluoride, whose gap may be several eV too narrow.", "r²SCAN+U can choose the wrong magnetic order, or give one to a crystal that really has none.", "Where Cu is beyond divalent, the gap and the moments can be false: r²SCAN with a U gave both to LaCuO₃, whose films are paramagnetic metals (Wang et al., arXiv:2504.07369, 2025)."], "caution": "Some of these results are doubtful; see the notes after them.", "structure": {"cell": {"a": 13.954, "b": 5.419, "c": 16.543, "beta": 91.68}, "sites": [["Ba", "8f", 0.1884, 0.419, 0.3831], ["Ca", "4e", 0, 0.9679, 0.25], ["Bi", "8f", 0.0984, 0.4786, 0.1209], ["Cu", "4a", 0, 0, 0], ["F", "8f", 0.0204, 0.1213, 0.3877], ["F", "8f", 0.0362, 0.3587, 0.8275], ["F", "8f", 0.0705, 0.2933, 0.9844], ["F", "8f", 0.1172, 0.2647, 0.2378], ["F", "8f", 0.1424, 0.2152, 0.5302], ["F", "8f", 0.1507, 0.2163, 0.6962], ["F", "8f", 0.2461, 0.1017, 0.8886]], "relaxed_in": "r²SCAN+U (U = 3 eV on Cu)", "starting_structure": "a calculated one from the Materials Project"}, "values": {"sites": {"Ba": {"Vzz_1e21_V_per_m2": -8.19, "asymmetry": 0.19, "isotope": "137Ba", "quadrupole_coupling_size_MHz": 46.7, "highest_NQR_line_MHz": 23.5}, "Ca": {"Vzz_1e21_V_per_m2": -2.62, "asymmetry": 0.37, "isotope": "43Ca", "quadrupole_coupling_size_MHz": 2.59, "highest_NQR_line_MHz": 0.546}, "Bi": {"Vzz_1e21_V_per_m2": 14.0, "asymmetry": 0.57, "Vzz_axis": "at 79° to its shortest bond (to F)", "isotope": "209Bi", "quadrupole_coupling_size_MHz": 143, "highest_NQR_line_MHz": 23.1}, "Cu": {"Vzz_1e21_V_per_m2": -22.0, "asymmetry": 0.59, "isotope": "63Cu", "quadrupole_coupling_size_MHz": 117, "highest_NQR_line_MHz": 61.7}, "F1": {"Vzz_1e21_V_per_m2": 6.02, "asymmetry": 0.11}, "F2": {"Vzz_1e21_V_per_m2": 5.09, "asymmetry": 0.88}, "F3": {"Vzz_1e21_V_per_m2": 8.52, "asymmetry": 0.23}, "F4": {"Vzz_1e21_V_per_m2": 5.87, "asymmetry": 0.56}, "F5": {"Vzz_1e21_V_per_m2": -2.95, "asymmetry": 0.94}, "F6": {"Vzz_1e21_V_per_m2": 6.04, "asymmetry": 0.43}, "F7": {"Vzz_1e21_V_per_m2": 4.78, "asymmetry": 0.68}}}, "ground_state": {"method": "r²SCAN+U", "program": "dft", "energy_above_hull_meV_per_atom": 54, "magnetic_order": "ferromagnetic", "kind_of_order_is_decided_in_this_method": false}, "notes_on_the_results": {"notes": ["By Löwdin's projections, Bi's p orbital along the axis of Vzz holds 0.41 electrons, and the two across it 0.44 each on average. These counts move charge from anions to cations, so they compare only between sites with like neighbours, and to about 0.03 electron. In our tests an imbalance of under 0.2 electron followed the gradient poorly.", "Where the asymmetry is near 1, Vzz's sign and axis say little.", "The remaining notes are on the crystal's structure and ground state.", "The crystal's relaxation moved far from the starting structure.", "The magnetic order is undecided, since the lowest states are too close to rank with confidence.", "The electrons with a U may settle in several states, and this is the lowest that a search found in this cell."]}, "run_times": {"this_property": ["r²SCAN+U single point with electric field gradients (40 atoms, 80 k-points, spin-polarised, 800 eV cutoff): 5.3 min on 16 vCPUs (AMD EPYC).", "r²SCAN+U single point (40 atoms, 80 k-points, spin-polarised): 2.3 min on 16 vCPUs (AMD EPYC).", "Together these used 2.0 vCPU-hours."]}}